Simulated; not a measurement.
{"formula": "BaLaAgSe3", "space_group": "Pnma", "property": "spin–orbit splittings at the band edges", "method": {"name": "r²SCAN with spin–orbit coupling", "program": "dft", "known_error": "In our tests on 11 semiconductors with no atom heavier than tellurium, r²SCAN's split-off energies were typically 5% under the measured ones (in Carrier and Wei, arXiv:cond-mat/0403409), while its gaps are usually too narrow, and its spin splittings have had only one test against measurement (Sakano et al., arXiv:1205.3005)."}, "notes": ["The bands, and so the gap, were made self-consistent with spin–orbit coupling, with no atom moved.", "The crystal has an inversion, which with time reversal keeps every level twofold, so no band's spins are split.", "Coordinates of k are in the reciprocal axes of the conventional cell.", "The remaining notes are on the crystal's structure and ground state.", "r²SCAN+rVV10 puts Cu's and Ag's filled d levels too high, so such a compound's gap is typically 0.6 to 1.1 eV too narrow, and can close."], "structure": {"cell": {"a": 11.856, "b": 4.519, "c": 12.429}, "sites": [["Ag", "4c", 0.2461, 0.25, 0.2159], ["Ba", "4c", 0.3122, 0.25, 0.5029], ["La", "4c", 0.4896, 0.25, 0.8145], ["Se", "4c", 0.0386, 0.25, 0.1455], ["Se", "4c", 0.2233, 0.25, 0.815], ["Se", "4c", 0.3996, 0.25, 0.0595]], "relaxed_in": "r²SCAN+rVV10", "starting_structure": "a calculated one from the Open Quantum Materials Database"}, "values": {"r²SCAN_gap_without_the_coupling_eV": 1.65, "r²SCAN_gap_with_the_coupling_eV": 1.62, "valence_top_at": "Γ", "conduction_bottom_at": "near k = (0, 0, 0.17)", "valence_spin_splitting_meV": 0, "valence_spin_splitting_coefficient_α_eV_Å": 0, "conduction_spin_splitting_meV": 0, "conduction_spin_splitting_coefficient_α_eV_Å": 0}, "ground_state": {"method": "r²SCAN+rVV10", "program": "dft", "energy_above_hull_meV_per_atom": 26, "magnetic_order": "none"}, "notes_on_the_results": {"notes": ["Without the coupling, neither edge is a threefold level that lies clear of the other bands, so no split-off energy is given.", "The remaining notes are on the crystal's structure and ground state.", "The crystal lies 26 meV per atom above another structure of this formula, one built by analogy with a form of BaYAgSe₃, in space group Cmcm."]}, "run_times": {"this_property": ["r²SCAN single point (24 atoms, 20 k-points): 36 s on 4 vCPUs (Intel Xeon).", "r²SCAN single point (24 atoms, 72 k-points): 22 s on 16 vCPUs (Intel Xeon).", "r²SCAN single point with band energies (24 atoms, 20 k-points, bands at 45 k-points): 53 s on 16 vCPUs (Intel Xeon).", "r²SCAN single point with band energies (24 atoms, 20 k-points, bands at 4 k-points): 1.8 min on 4 vCPUs (Intel Xeon).", "r²SCAN+SOC single point with band energies (24 atoms, 20 k-points, with a search for the band edges over many further k-points): 91 s on 16 vCPUs (Intel Xeon).", "Together these used 54 vCPU-minutes."]}}